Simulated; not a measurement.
{"formula": "GeCl2", "space_group": "C2/c", "property": "relaxed structure and formation energy", "method": {"name": "r²SCAN+rVV10", "program": "dft", "known_error": "On crystals of molecules or chains in our tests, it missed measured formation enthalpies by 0.07 eV per atom and volumes by 3% on average. Its competing phases and elements may have used any of our builds. Put on one zero, their energies agreed within 0.13 meV per atom in nine of ten, but about one magnetic run in fifty ended in another state."}, "notes": ["DFT took every step of the relaxation. No distortion of lower symmetry was looked for, except any that an order of spins or orbitals brings, so the crystal may be unstable against one.", "The hull is built from a list of measured and predicted phases of these elements, in the same method. Most of those were relaxed by a learned potential and then loosely by DFT, which in a few left the potential's cell as it was.", "The formation energy is relative to diamond Ge and Cl₂ molecules.", "The gap of a halide in r²SCAN+rVV10 is typically 25 to 35% too narrow, by our tests."], "caution": "Some of these results are doubtful; see the notes after them.", "structure": {"cell": {"a": 8.609, "b": 7.714, "c": 6.506, "beta": 133.04}, "sites": [["Ge", "4e", 0, 0.1182, 0.25], ["Cl", "8f", 0.2294, 0.0793, 0.8029]], "relaxed_in": "r²SCAN+rVV10", "before_relaxation": {"source": "a calculated one from the Open Quantum Materials Database", "space_group": "C2/c", "cell": {"a": 7.812, "b": 8.413, "c": 6.606, "beta": 107.91}, "sites": [["Ge", "4e", 0, 0.1067, 0.25], ["Cl", "8f", 0.1951, 0.0822, 0.6672]]}}, "values": {"formation_energy_eV_per_atom": -0.916, "energy_above_hull_meV_per_atom": 46, "cohesive_energy_eV_per_atom": 3.14, "band_gap_eV": 2.42, "gap_is_direct": true, "least_direct_gap_eV": 2.42, "density_g_per_cm3": 3.02, "volume_Å3_per_atom": 26.32, "magnetic_order": "none", "dimensions_of_bonding": 1, "is_polar": false, "nearest_neighbours_Å": {"Ge–Cl": 2.33}, "neighbours": {"Ge": "4 Cl (2 at 2.33 and 2 at 2.69 Å, the nearest two 98° apart) [GeCl₄, all to one side, with angles of 84, 87, 98 and 167°]", "Cl": "2 Ge at 2.33 and 2.69 Å (96° apart)"}, "shortest_distances_of_other_pairs_Å": {"Ge–Ge": 3.73}, "lowest_mixture_of_other_formulas": [{"formula": "GeCl4", "space_group": "P2_1/c", "share_of_atoms": 0.833, "formation_energy_eV_per_atom": -1.155, "structure_is_from": "the Materials Project"}, {"formula": "Ge", "share_of_atoms": 0.167}], "energy_above_that_mixture_meV_per_atom": 46}, "notes_on_the_results": {"notes": ["In a separate calculation of its elastic constants at 0 K, a strain lowered the structure's energy, so it came out mechanically unstable. These values are for it undistorted.", "The crystal's relaxation moved far from the starting structure.", "Through its 4 Cl, Ge shares edges with 2 Ge.", "The strongest bonds, judged by their lengths, form chains, and the shortest contact between those is Ge–Cl at 3.48 Å.", "Another structure of this formula, one from our own calculations in space group Pnma, lies 18 meV per atom below the crystal. That structure has a formation energy of −0.934 eV per atom and 24.8 Å³ per atom, and is listed with 12 atoms in its primitive cell. On its own mesh of k-points, that structure's gap is 3.3 eV in r²SCAN+rVV10.", "No moments survive from a start with parallel spins.", "The band gap is direct, at the zone-boundary point k = (0, 1, 0). Here k is in the reciprocal axes of the conventional cell."]}, "run_times": {"relaxation_and_ground_state": ["The learned potential PET-MAD, first guess at the structure, which DFT may not use (6 atoms): 18 s on 4 vCPUs (AMD EPYC).", "r²SCAN+rVV10 single point, 2 runs (6 atoms, spin-polarised): 7 s (48 k-points) and 7 s (45 k-points) on 4 vCPUs (Intel Xeon).", "r²SCAN+rVV10 relaxation, 5 runs (6 atoms): from 5 s (60 k-points, 2 steps) to 15 s (48 k-points, 14 steps) on 4 vCPUs (Intel Xeon), summing to 50 s.", "r²SCAN+rVV10 relaxation, 2 runs (6 atoms, 2 steps): 5 s (240 k-points) and 5 s (252 k-points) on 16 vCPUs (AMD EPYC).", "r²SCAN+rVV10 single point with band energies, 2 runs (6 atoms, 60 k-points): 5 s (bands at 15 k-points) and 9 s (bands at 134 k-points) on 4 vCPUs (Intel Xeon).", "Together these used 9.1 vCPU-minutes."]}}